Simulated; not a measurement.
{"material": "amorphous SiO₂/largely crystalline HfO₂ with an oxide layer of 50% Ce and 50% Zr", "family": "dipole layers between amorphous silica and largely crystalline hafnia", "design": {"dopant": "Ce", "codopant": "Zr", "share": 50}, "added_cations_1e14_per_cm2": {"Ce": 3.63, "Zr": 3.63}, "method": "Learned potentials made this structure. NEP89 quenched the two films, and PET-MAD relaxed them, and then, with every mass set to 25 u, melted the middle of the stack at 5000 K, held it at 3200 K for 4.5 ps, cooled it to 1400 K in 9 ps and then to 100 K, and relaxed it. r²SCAN at 500 eV (PAW, Γ point, dipole correction) then relaxed it for up to 12 steps, towards 0.12 eV/Å. Atoms tagged 0 stayed where the potentials put them, and those tagged 2 moved as one body. The undoped stacks' and crystalline oxides' values were calculated beforehand in the DFT code, with the same PAW files. A threshold shift is the vacuum step of a blank, which is the same stack with a layer of HfO₂, less this stack's.", "check_against_measurements": "This method missed its check: for six elements, differences between mean shifts were 0.32 V off, where 0.25 was allowed and predicting no change gives 0.44. That supports a large change's direction, and not its size. The other quantities are unchecked. No measured shift was compared for Ce. No measured shift was compared for Zr.", "limits": "There is no silicon channel, gate metal or fixed charge, and the layer was put at the interface by hand. The potentials have no explicit long-range electrostatics. PET-MAD's energies favour large dipoles more than r²SCAN's do, so it probably exaggerates differences between layers. The slab's free faces can set its gap. The melt's height is fixed by an assumed volume for each oxide, which the added thickness mostly repeats.", "note": "This is one small glass. Its step scatters from glass to glass by 0.6 to 1.2 V, depending on the layer, so only the mean of many is a prediction. A state's shares are as the DFT code divides it among the atoms, and another division would give other shares.", "zero_of_the_shifts": "The blank only adds HfO₂ to HfO₂, which should shift nothing, yet its vacuum step lies 0.26 ± 0.05 V from that of the stack with no layer, for an unknown cause. So the zero of these shifts is unsure by about that much, and those from the blank were mostly more negative than the measured ones.", "threshold_shift_of_all_cells_V": {"mean": -0.404, "standard_error": 0.06, "cells": 124, "mean_from_the_stack_with_no_layer": -0.144}, "r2SCAN": {"vacuum_step_hafnia_less_silica_eV": -1.656, "slab_gap_eV": 1.55, "highest_filled_state_shares": {"O": 0.95, "Si": 0.0, "Hf": 0.03, "Ce": 0.01, "Zr": 0.01}, "lowest_empty_state_shares": {"O": 0.04, "Si": 0.0, "Hf": 0.0, "Ce": 0.95, "Zr": 0.0}, "threshold_shift_V": -0.121, "largest_force_left_eV_per_angstrom": 0.069, "dopants": {"Ce": {"effective_coordination_number": 5.05, "oxygen_bond_angstrom": 2.232, "share_of_its_oxygens_on_Si": 0.36, "share_of_its_oxygens_on_Hf": 0.68}, "Zr": {"effective_coordination_number": 5.91, "oxygen_bond_angstrom": 2.126, "share_of_its_oxygens_on_Si": 0.21, "share_of_its_oxygens_on_Hf": 0.63}}, "Si_O_Si_bridges": 40, "oxygens_on_one_Si": 16, "O_O_bonds": 0}, "structure_from_the_learned_potentials": {"cell_angstrom": [10.5, 10.5, 30.0], "elements": "O O Si O Si Si Si O O O O Si O O O O O O O Si O Si O Si O Si Si O O Si O Si O O O O O Si O O Si O Si Si O O Si O O O O Si Si O O O Si O Si O O O O O O O O Si O Si Si O O O O O Hf O O Hf Hf Hf O O Hf O O O O O Hf O O Hf Hf Hf Hf O O O O O Hf O Hf O O O Hf O O O O O O O Hf Hf Hf Hf Hf O Hf Hf O O O O O O Hf O O Hf O O O Hf O O Hf O O O Ce O O O O O Zr Zr Ce Ce Zr O O O O O O O O O Zr O O Ce", "tags": "101011100100100101101010100100100100001110111010000001001110011101100010112121111111211222211212121111211221211222221111112121111111211112211111111111111111111111111111", "positions_angstrom": [[3.71, 1.339, 10.13], [4.858, 1.587, 7.772], [5.138, 7.056, 9.569], [4.294, 5.002, 6.85], [0.655, 2.29, 11.705], [3.616, 1.66, 11.723], [0.455, 10.192, 13.277], [9.667, 4.363, 6.255], [8.791, 8.791, 8.398], [4.666, 3.708, 16.539], [9.619, 6.216, 7.918], [8.195, 3.984, 6.876], [4.614, 6.537, 11.003], [8.882, 0.385, 5.304], [7.023, 5.058, 6.52], [0.033, 2.563, 10.186], [2.601, 3.229, 6.039], [1.151, 4.71, 17.875], [10.267, 3.164, 12.758], [2.325, 1.642, 6.14], [9.936, 0.586, 16.281], [7.65, 1.052, 6.149], [9.039, 5.888, 12.518], [9.894, 7.629, 8.655], [5.451, 8.738, 12.29], [5.708, 5.776, 7.107], [1.197, 8.036, 6.379], [7.693, 1.296, 12.555], [0.794, 8.129, 7.976], [0.125, 5.529, 6.824], [7.968, 8.687, 11.778], [8.999, 10.402, 8.404], [2.305, 1.253, 7.743], [1.487, 0.206, 14.397], [0.942, 1.291, 5.397], [7.701, 0.554, 7.701], [5.988, 5.991, 8.695], [3.509, 1.893, 8.65], [6.512, 0.182, 10.674], [10.107, 7.325, 10.26], [4.734, 7.259, 12.455], [0.524, 9.231, 5.526], [6.566, 9.118, 11.138], [10.189, 6.044, 11.308], [7.918, 2.697, 10.595], [8.339, 3.732, 8.472], [4.791, 3.175, 18.125], [3.242, 3.494, 8.659], [4.696, 9.592, 7.216], [5.389, 7.23, 6.446], [7.774, 2.646, 6.097], [4.857, 0.524, 6.514], [4.173, 8.086, 7.123], [9.694, 4.865, 10.342], [3.883, 7.493, 8.617], [3.593, 0.827, 5.531], [9.164, 3.448, 9.857], [0.59, 8.595, 12.997], [6.35, 2.052, 13.219], [1.544, 5.079, 7.484], [6.196, 0.616, 5.616], [0.475, 0.691, 12.0], [6.87, 3.548, 13.665], [1.038, 6.031, 12.201], [0.556, 6.672, 5.758], [8.966, 0.404, 9.96], [1.456, 2.528, 16.037], [10.387, 0.167, 5.884], [2.803, 8.039, 6.263], [2.924, 4.26, 7.254], [7.828, 1.113, 10.914], [10.269, 0.291, 7.494], [4.941, 2.81, 21.437], [8.54, 1.083, 21.905], [6.056, 4.576, 22.873], [0.63, 1.748, 18.365], [1.781, 6.322, 23.85], [5.029, 6.328, 21.165], [7.912, 5.68, 14.994], [5.444, 6.369, 19.008], [3.019, 8.047, 17.112], [6.624, 0.213, 18.608], [6.067, 8.482, 18.594], [8.42, 8.046, 21.856], [9.466, 1.073, 23.627], [7.375, 6.213, 20.076], [10.391, 6.944, 15.078], [6.054, 1.075, 22.88], [8.252, 2.823, 23.974], [3.11, 8.074, 23.811], [6.944, 6.328, 22.254], [3.36, 7.702, 13.144], [2.251, 9.733, 17.977], [1.781, 9.819, 23.853], [4.002, 8.065, 21.957], [6.944, 2.824, 22.255], [1.789, 2.816, 19.792], [8.25, 6.318, 23.97], [3.533, 0.492, 15.972], [0.754, 7.923, 20.433], [2.606, 5.57, 15.175], [3.558, 6.278, 18.101], [9.468, 4.574, 23.615], [3.196, 8.026, 19.927], [8.133, 0.421, 15.173], [3.106, 1.072, 23.801], [0.029, 2.816, 22.911], [5.02, 2.332, 12.293], [6.944, 9.826, 22.258], [8.456, 4.712, 21.9], [2.653, 6.387, 22.038], [8.249, 9.82, 23.98], [0.028, 6.321, 22.914], [0.028, 9.819, 22.923], [6.053, 8.075, 22.881], [0.741, 4.569, 24.687], [3.915, 4.559, 21.941], [4.007, 1.083, 21.962], [6.795, 8.097, 16.701], [8.665, 4.528, 19.811], [2.508, 4.132, 16.544], [6.138, 1.003, 14.447], [9.466, 8.074, 23.623], [1.754, 6.352, 19.501], [3.108, 4.575, 23.799], [7.624, 10.07, 20.225], [8.544, 2.44, 15.269], [2.561, 9.712, 21.978], [6.202, 6.19, 17.12], [8.878, 4.289, 17.797], [1.649, 6.956, 13.94], [5.018, 9.854, 21.344], [0.741, 1.074, 24.696], [9.266, 1.358, 19.963], [2.226, 8.45, 15.392], [10.227, 4.372, 15.577], [10.11, 5.975, 19.508], [1.78, 2.821, 23.848], [0.74, 8.068, 24.695], [10.264, 3.16, 20.217], [1.832, 9.656, 19.98], [7.613, 2.835, 20.346], [5.565, 6.329, 13.466], [2.49, 2.836, 21.965], [5.904, 5.101, 15.124], [2.707, 1.038, 20.237], [3.17, 3.01, 18.284], [2.266, 2.589, 11.852], [9.417, 10.171, 13.848], [3.487, 0.293, 12.546], [1.527, 0.524, 16.424], [8.978, 4.109, 13.989], [9.195, 8.072, 19.731], [8.841, 7.846, 13.574], [10.07, 6.032, 16.937], [6.137, 8.294, 9.82], [8.292, 1.398, 18.276], [10.356, 10.153, 19.878], [4.809, 8.331, 16.093], [5.416, 1.728, 18.426], [7.479, 8.777, 14.877], [1.138, 7.247, 17.705], [8.695, 7.51, 17.539], [5.425, 4.356, 19.023], [9.881, 2.694, 16.867], [2.61, 4.649, 20.253], [7.122, 10.172, 16.811], [3.98, 9.868, 14.381]]}, "structure_after_r2SCAN": {"cell_angstrom": [10.5, 10.5, 30.0], "elements": "O O Si O Si Si Si O O O O Si O O O O O O O Si O Si O Si O Si Si O O Si O Si O O O O O Si O O Si O Si Si O O Si O O O O Si Si O O O Si O Si O O O O O O O O Si O Si Si O O O O O Hf O O Hf Hf Hf O O Hf O O O O O Hf O O Hf Hf Hf Hf O O O O O Hf O Hf O O O Hf O O O O O O O Hf Hf Hf Hf Hf O Hf Hf O O O O O O Hf O O Hf O O O Hf O O Hf O O O Ce O O O O O Zr Zr Ce Ce Zr O O O O O O O O O Zr O O Ce", "tags": "101011100100100101101010100100100100001110111010000001001110011101100010112121111111211222211212121111211221211222221111112121111111211112211111111111111111111111111111", "positions_angstrom": [[3.601, 1.329, 10.128], [4.858, 1.587, 7.772], [5.129, 7.058, 9.564], [4.294, 5.002, 6.85], [0.528, 2.405, 11.679], [3.461, 1.774, 11.674], [0.226, 10.315, 13.216], [9.667, 4.363, 6.255], [8.791, 8.791, 8.398], [4.31, 3.961, 16.429], [9.619, 6.216, 7.918], [8.195, 3.984, 6.876], [4.562, 6.607, 11.015], [8.882, 0.385, 5.304], [7.023, 5.058, 6.52], [-0.024, 2.657, 10.144], [2.601, 3.229, 6.039], [0.8, 4.976, 17.795], [10.116, 3.277, 12.718], [2.325, 1.642, 6.14], [9.584, 0.86, 16.196], [7.65, 1.052, 6.149], [8.87, 6.039, 12.48], [9.894, 7.629, 8.655], [5.289, 8.893, 12.186], [5.708, 5.776, 7.107], [1.197, 8.036, 6.379], [7.474, 1.357, 12.545], [0.794, 8.129, 7.976], [0.125, 5.529, 6.824], [7.841, 8.834, 11.735], [8.999, 10.402, 8.404], [2.305, 1.253, 7.743], [1.233, 0.36, 14.341], [0.942, 1.291, 5.397], [7.701, 0.554, 7.701], [5.988, 5.991, 8.695], [3.509, 1.893, 8.65], [6.41, 0.274, 10.573], [10.06, 7.383, 10.26], [4.542, 7.447, 12.412], [0.524, 9.231, 5.526], [6.439, 9.22, 11.061], [10.066, 6.13, 11.313], [7.871, 2.743, 10.619], [8.339, 3.732, 8.472], [4.424, 3.476, 18.026], [3.242, 3.494, 8.659], [4.696, 9.592, 7.216], [5.389, 7.23, 6.446], [7.774, 2.646, 6.097], [4.857, 0.524, 6.514], [4.173, 8.086, 7.123], [9.562, 4.935, 10.378], [3.883, 7.493, 8.617], [3.593, 0.827, 5.531], [9.101, 3.507, 9.868], [0.377, 8.733, 12.915], [6.16, 2.255, 13.106], [1.544, 5.079, 7.484], [6.196, 0.616, 5.616], [0.291, 0.817, 11.953], [6.7, 3.773, 13.448], [0.88, 6.097, 12.241], [0.556, 6.672, 5.758], [8.904, 0.441, 9.959], [1.087, 2.792, 15.943], [10.387, 0.167, 5.884], [2.803, 8.039, 6.263], [2.924, 4.26, 7.254], [7.743, 1.155, 10.886], [10.269, 0.291, 7.494], [4.491, 3.253, 21.311], [8.076, 1.511, 21.792], [5.596, 5.02, 22.749], [0.174, 2.12, 18.314], [1.322, 6.766, 23.726], [4.588, 6.769, 21.01], [7.68, 5.896, 14.892], [5.138, 6.674, 18.868], [2.666, 8.435, 17.152], [6.248, 0.533, 18.432], [5.831, 8.768, 18.506], [7.951, 8.483, 21.725], [9.007, 1.517, 23.504], [6.994, 6.598, 19.974], [10.148, 7.192, 15.026], [5.595, 1.519, 22.756], [7.793, 3.267, 23.85], [2.651, 8.518, 23.687], [6.484, 6.772, 22.131], [3.139, 7.898, 13.028], [1.739, 10.104, 17.906], [1.322, 10.263, 23.729], [3.546, 8.519, 21.829], [6.485, 3.268, 22.131], [1.344, 3.26, 19.669], [7.791, 6.761, 23.846], [3.202, 0.738, 15.975], [0.272, 8.359, 20.371], [2.356, 5.754, 15.072], [3.232, 6.709, 18.134], [9.008, 5.018, 23.491], [2.697, 8.531, 19.82], [7.864, 0.65, 15.024], [2.647, 1.515, 23.677], [-0.43, 3.259, 22.788], [4.855, 2.501, 12.162], [6.485, 10.269, 22.134], [7.995, 5.129, 21.787], [2.178, 6.835, 21.886], [7.79, 10.263, 23.857], [-0.431, 6.765, 22.79], [-0.431, 10.263, 22.799], [5.594, 8.519, 22.758], [0.282, 5.012, 24.564], [3.476, 4.991, 21.834], [3.548, 1.526, 21.847], [6.488, 8.391, 16.565], [8.278, 4.914, 19.707], [2.138, 4.374, 16.444], [5.86, 1.325, 14.403], [9.007, 8.518, 23.5], [1.366, 6.79, 19.505], [2.649, 5.019, 23.676], [7.169, 10.519, 20.109], [8.238, 2.703, 15.158], [2.104, 10.161, 21.872], [5.849, 6.474, 16.939], [8.501, 4.637, 17.696], [1.455, 7.155, 13.899], [4.558, 10.292, 21.228], [0.281, 1.518, 24.573], [8.804, 1.767, 19.851], [2.011, 8.625, 15.346], [9.932, 4.636, 15.506], [9.737, 6.352, 19.4], [1.32, 3.264, 23.724], [0.28, 8.512, 24.571], [9.824, 3.566, 20.14], [1.32, 10.127, 19.896], [7.183, 3.251, 20.228], [5.317, 6.598, 13.547], [2.046, 3.278, 21.853], [5.728, 5.222, 15.07], [2.226, 1.473, 20.138], [2.807, 3.372, 18.22], [2.129, 2.716, 11.811], [9.203, 10.292, 13.813], [3.314, 0.459, 12.561], [1.159, 0.826, 16.313], [8.8, 4.3, 13.856], [8.753, 8.452, 19.608], [8.597, 7.997, 13.56], [9.768, 6.31, 16.885], [6.11, 8.316, 9.776], [7.87, 1.805, 18.134], [9.835, 10.532, 19.739], [4.489, 8.72, 16.164], [4.995, 2.01, 18.318], [7.112, 9.031, 14.731], [0.813, 7.552, 17.648], [8.354, 7.789, 17.408], [5.115, 4.669, 18.865], [9.478, 2.985, 16.8], [2.208, 5.06, 20.15], [6.896, 10.44, 16.7], [3.753, 10.088, 14.411]]}, "run_times": ["melt and quench of 2 cells with the learned potential PET-MAD, 64 runs (168 atoms): 3,961 to 6,236 s each on 4 vCPUs (AMD EPYC, Intel Xeon).", "r²SCAN relaxation, 126 runs (168 atoms): 419 to 7,261 s each on 16 vCPUs (AMD EPYC, Intel Xeon).", "HSE06 single point, 4 runs (168 atoms): 572 to 2,660 s each on 16 vCPUs (AMD EPYC, Intel Xeon).", "r²SCAN relaxation, with no result as it passed its time limit: 21,604 s on 16 vCPUs (AMD EPYC)."]}